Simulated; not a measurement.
{"formula": "Ca2BN2H", "space_group": "Pnma", "property": "band gap under pressure", "method": {"name": "r²SCAN, from cells of slightly less and more volume with the shape and atoms relaxed, at 0 K", "program": "dft", "known_error": "In our tests of r²SCAN on nine mostly stiff crystals without moments, the gap's dE/d ln V was on average 1.0 eV from the measured one and its dE/dP 7 meV per GPa, though a soft crystal's error per GPa can be many times that."}, "notes": ["The remaining notes are on the crystal's structure and ground state.", "The gap in r²SCAN is typically 20 to 30% too narrow, by our tests."], "caution": "Some of these results are doubtful; see the notes after them.", "values": {"gap_slope_with_pressure_meV_per_GPa": -18.9, "gap_slope_with_log_volume_eV": 1.36, "least_direct_gap_slope_with_log_volume_eV": 0.4, "hydrostatic_bulk_modulus_GPa": 72.2}, "structure": {"cell": {"a": 9.158, "b": 3.654, "c": 9.953}, "sites": [["Ca", "4c", 0.0264, 0.25, 0.1557], ["Ca", "4c", 0.1768, 0.25, 0.5241], ["B", "4c", 0.2344, 0.25, 0.8236], ["N", "4c", 0.1525, 0.25, 0.9359], ["N", "4c", 0.321, 0.25, 0.7171], ["H", "4c", 0.4592, 0.25, 0.104]], "relaxed_in": "r²SCAN", "starting_structure": "a measured one from the Crystallography Open Database"}, "ground_state": {"method": "r²SCAN", "program": "dft", "energy_above_hull_meV_per_atom": 0, "band_gap_eV": 3.42, "magnetic_order": "none"}, "notes_on_the_results": {"notes": ["With 2% less and more volume (steps of 0.02 in ln V), and the shape and atoms relaxed, the pressure changes by +1.50 and −1.39 GPa, which is a bulk modulus of 72.2 GPa. Each 1% of volume changes a by 0.34%, b by 0.36% and c by 0.31%.", "The r²SCAN gap changes by −29 meV when squeezed and by +26 meV when stretched, so dE/d ln V is 1.36 eV and dE/dP is −18.9 meV per GPa.", "The least direct gap changes by −9 meV when squeezed and by +8 meV when stretched, so its dE/d ln V is 0.40 eV and its dE/dP is −5.6 meV per GPa.", "A slope of under 1 eV in the volume is within the method's error, so even its sign is unsure."]}, "run_times": {"this_property": ["r²SCAN relaxation in a fixed cell, 6 runs (24 atoms, 126 k-points): from 12 s (2 steps) to 27 s (4 steps) on 16 vCPUs (AMD EPYC), summing to 1.8 min.", "r²SCAN single point with band energies, 3 runs (24 atoms, bands at 57 k-points): from 11 s to 15 s (both of those: 32 k-points) on 16 vCPUs (AMD EPYC), summing to 38 s.", "Together these used 39 vCPU-minutes."]}}